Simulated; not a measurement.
{"formula": "Rb2CuFeCl6", "space_group": "Fm-3m", "property": "magnetocrystalline anisotropy and orbital moments", "method": {"name": "r²SCAN with spin–orbit coupling, in the projected form, by second variation", "program": "dft", "known_error": "On insulators with first-row d³ or high-spin d⁵ ions in our tests, it missed the measured anisotropy by up to 0.35 meV per magnetic atom. On eight of those in the DFT code, second variation missed by up to 0.13 meV, which was half of that crystal's measured value, and gave the wrong sign for one with a tiny anisotropy. r²SCAN has no unique form for spins that can tilt. On 60 random magnets with small cells, in the DFT code but with older PAW data and coarser k-meshes, the spin–orbit part in its multicollinear form, which we trust less, differed from the projected form's by a median of 21%, and had the other sign for 6. In the projected form, second variation came within 10% of self-consistent runs for 56 of the 58 of those that had both."}, "notes": ["The anisotropy is for 0 K, and includes the dipolar energy. We haven't tested the orbital moments against measurements.", "The remaining notes are on the crystal's structure and ground state.", "In our tests on five chlorides and bromides, the gap in r²SCAN with a U was up to 1.5 eV too narrow.", "r²SCAN+U can choose the wrong magnetic order, or give one to a crystal that really has none."], "caution": "Some of these results are doubtful; see the notes after them.", "structure": {"cell": {"a": 9.869}, "sites": [["Rb", "8c", 0.25, 0.25, 0.25], ["Cu", "4a", 0, 0, 0], ["Fe", "4b", 0.5, 0.5, 0.5], ["Cl", "24e", 0.2533, 0, 0]], "relaxed_in": "r²SCAN+U (U = 2.5 eV on Fe)", "starting_structure": "a calculated one from the Open Quantum Materials Database"}, "values": {"anisotropy_constant_MJ_per_m3": -0.031, "anisotropy_energy_meV_per_magnetic_atom": -0.046, "easy_plane_at_right_angles_to": "c", "direction_is_clear_of_the_known_error": false, "orbital_moments_μB": {"spins along c": {"Cu": 0.008, "Fe": 0.039}, "spins along a": {"Cu": 0.001, "Fe": 0.04}}}, "ground_state": {"method": "r²SCAN+U", "program": "dft", "energy_above_hull_meV_per_atom": null, "magnetic_order": "antiferromagnetic"}, "notes_on_the_results": {"notes": ["In the calculated order, spins are opposed in 2/3 of the Fe–Fe pairs at 6.98 Å and in none at 9.87 Å. The real crystal's pattern can be another.", "Spin–orbit coupling is added to the collinear state by second variation. In r²SCAN the spin moments within atomic spheres are Cu ±0.04, Fe ±3.86, Cl ±0.08 μB. This calculation leaves out the U, so its moments and gap differ from the ground state's. Without spin–orbit coupling, and on a rough k-mesh, the gap is about 0.5 eV.", "The spins come out lying in the plane at right angles to c. Along c they cost 0.046 meV per magnetic atom more, so K = −0.0309 MJ/m³. K is less than semilocal functionals usually miss by in an insulator, so which direction is easier isn't settled. The order has less symmetry than the crystal, and this is for the domain whose spins are reversed by the shortest step along [011] and kept by that along [110].", "In meV per magnetic atom, the energy along a less that along c is made of −0.0279 from spin–orbit coupling in second variation and −0.0184 from the dipolar fields between the atoms (without a sample's shape). Half the change in each element's spin–orbit energy is Rb −0.0001, Cu +0.0173, Fe −0.1055, Cl +0.0548. That splits what two elements cause together equally between them, and would add up to the first part if second order were exact.", "Orbital moments are means over a site's atoms, projected on orthogonalised (Löwdin) atomic orbitals, in second variation, and positive where parallel to the atom's spin.", "The elements' parts nearly cancel, so second variation may be far off a self-consistent result.", "The dipolar part is summed over the spin density of the run without spin–orbit coupling. It leaves out each atom's field on itself, taking an atom to be all the points that lie nearest to it. With touching spheres as the atoms, it would be −0.0181 meV per magnetic atom, in place of −0.0184.", "In its projected form, r²SCAN sees the spin density only along the direction that is being tested, so a tilt of the spins away from that direction has no exchange field.", "The finest k-mesh has 256 points, with a smearing of 0.05 eV. The directions are compared by their free energies at that smearing. The PAW data and the cutoff, of 561 eV, are the defaults of the DFT code.", "The remaining notes are on the crystal's structure and ground state.", "In its magnetic order, a distortion strains the crystal by up to 2.1% and shifts atoms by up to 0.09 Å, which is averaged out in the structure that is given.", "The energy above the hull isn't given."]}, "run_times": {"this_property": ["r²SCAN single point (20 atoms, 32 k-points, spin-polarised): 15 s on 8 vCPUs (Intel Xeon).", "NumPy and SciPy, dipolar sum over the spin density: 12 s on 8 vCPUs (Intel Xeon).", "r²SCAN single point with force-theorem magnetic anisotropy, continued from the converged state, 2 runs (20 atoms, 32 k-points, spin-polarised): 74 s and 1.7 min (256-point k-mesh for the non-self-consistent bands) on 8 vCPUs (Intel Xeon).", "Together these used 27 vCPU-minutes."]}}